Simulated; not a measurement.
{"formula": "Rh", "space_group": "Fm-3m", "property": "relaxed structure and ground state", "method": {"name": "LAK", "program": "VASP 6.6.1", "in_general": "The crystal is relaxed with density functional theory in VASP, a plane-wave PAW code, using LAK, a meta-GGA functional, with spin. DFT starts from a learned potential's guess (PET-MAD or PET-OMat) where that lies near the starting structure, and from the starting structure too where the guess goes far. A few collinear magnetic orders are tried wherever a moment survives, and the relaxation keeps the starting symmetry unless such an order lowers it. All this is at 0 K, for perfectly ordered crystals, without zero-point energy, spin–orbit coupling, a Hubbard U or long-range dispersion forces. VASP gives the energies, forces and stresses, and our own optimiser moves the atoms and the cell, with the stress corrected for the finite cutoff."}, "structure": {"cell": {"a": 3.87}, "sites": [["Rh", "4a", 0, 0, 0]], "relaxed_in": "LAK", "starting_structure": "a measured one from the Crystallography Open Database", "before_relaxation": {"space_group": "Fm-3m", "cell": {"a": 3.803}, "sites": [["Rh", "4a", 0, 0, 0]]}}, "values": {"volume_Å3_per_atom": 14.49, "density_g_per_cm3": 11.79, "formation_energy_eV_per_atom": 0.0, "band_gap_eV": 0.0, "magnetic_order": "none"}, "measured": ["Measured at an unlisted temperature: a = 3.803 Å (Wyckoff, Crystal Structures, volume 1, 1963; COD 9008482). The relaxed volume is 5.4% larger."], "notes_on_the_results": {"notes": ["Relaxed Rh: space group Fm-3m, 1 atom in the primitive cell, 14.49 Å³ per atom, 11.79 g/cm³", "Neighbours: Rh has 12 Rh at 2.74 Å [cuboctahedron].", "Formation energy: 0.000 eV per atom, from fcc Rh (space group Fm-3m).", "Magnetism: no moments. No lower state came from starting with parallel or opposed spins.", "Band gap (LAK): none, so it is a metal. The density of states at the Fermi level, averaged over about 0.1 eV, is 1.33 per eV per atom."]}, "run_times": {"this_calculation": ["VASP, LAK single point, 5 runs (light settings): from 13 s (1 atom, 14×14×14 k-mesh) to 2.0 min (1 atom, 14×14×14 k-mesh, spin-polarised) on 4 vCPUs, summing to 6.3 min.", "The learned potential PET-OMat, finite-difference Hessian to precondition DFT's relaxation, 2 runs (1 atom): 9 to 11 s each on 4 vCPUs (Intel Xeon).", "VASP, LAK relaxation, 2 runs (1 atom): 1.7 min (15×15×15 k-mesh, 4 steps) and 1.8 min (19×19×19 k-mesh, 3 steps) on 4 vCPUs (AMD EPYC).", "VASP, LAK single point with band energies (1 atom, 14×14×14 k-mesh, bands at 232 k-points): 50 s on 4 vCPUs (AMD EPYC).", "Together these used 44 vCPU-minutes."]}}